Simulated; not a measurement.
{"material": "CrP₂ on ZnO(000-1)", "family": "contacts to zinc oxide and gallium oxide", "design": {"semiconductor": "ZnO", "face": "(000-1)", "contact": "CrP2"}, "name": "CrP₂ on ZnO(000-1)", "semiconductor": "ZnO", "semiconductor_face": "(000-1)", "contact": "CrP2", "contact_structure": "relaxed from COD 2107004", "contact_space_group": "C2/m", "spin": "none, so any magnetic order is left out", "terminating_element": null, "segregated_element": null, "method": "Periodic cells of alternating semiconductor and contact, each with two interfaces and its own orientation of the contact, which takes the strain. The learned potential PET-MAD chose each cell's endings and arrangement. Our DFT code then relaxed all but the semiconductor's middle in r²SCAN (PAW, 480 eV). A barrier joins r²SCAN's Fermi level to the bulk's HSE06 band edges through the electrostatic potential in that middle, with spin–orbit coupling in the valence edge. It is the named face's, and the interface energy is the mean of that face's and the opposite one's. The interface energy is against the bulk semiconductor and the strained contact, whose strain energy is the learned potential's, at the chemical potentials given, which are in the middle of any range that is left free, and against the pure element for any added atoms. That with no reservoir has each cell at the potentials that favour it least, of those that the two crystals allow. A relaxation has settled once its forces are under 0.12 eV/Å and the next step promises under 0.03 eV, or once they are under 0.35 eV/Å and two steps have gained under 0.03 eV.", "check_against_measurements": {"summary": "This method failed its comparison with measurements on such contacts. Against published electron barriers of 28 contacts on ZnO and β-Ga₂O₃, it was 0.57 eV off (root mean square), and 0.28 eV too low on average. The difference between two contacts was 0.75 eV off, which is worse than the 0.25 eV of predicting none, as it makes barriers vary with the metal far more than measured ones do. Compounds and interface energies are unchecked. That comparison came before the search was made to favour stoichiometric faces, and a rerun of most of its cases was still worse than predicting none. The calculated gaps of ZnO and β-Ga₂O₃ are only 2.50 and 4.19 eV, against a measured 3.35 (as quoted in Allen's thesis, University of Canterbury, 2008) and 4.88 (as quoted by Mock et al., Physical Review B 96, 245205, 2017), so hole barriers are probably too low. So these values are this method's, and aren't known to be a real contact's.", "properties": {}}, "notes": ["on this polar face the barrier is rough, as the potential's slope in the semiconductor's middle is followed in a straight line to the face", "every interface is clean and at 0 K; the search lets the outer 3 to 4 Å of each crystal mix, which for a reactive metal can take up most or all of the contact, as that may be only 11 Å thick", "the search is short and can miss the lowest arrangement, and the barriers have no image lowering or band bending", "the k-mesh is shifted to leave out the zone's centre, so states at a band's very edge aren't sampled; a negative barrier means that the Fermi level lies in the band, and its size is rough", "VASP supplied the band edges' small steps from the k-mesh to the true extrema, and the spin–orbit shift", "in choosing the cells, any more or less O than a stoichiometric face has was priced at whichever end of the semiconductor's range of chemical potentials favours it least", "the search could add or remove outer atoms, so the element that meets the contact needn't be the one that usually ends this face"], "caution": "Some of these results are doubtful; see the notes after them.", "electron_barrier_eV": 0.11, "hole_barrier_eV": 2.39, "hse06_band_gap_eV": 2.5, "interface_energy_J_per_m2": 1.52, "interface_energy_with_no_reservoir_J_per_m2": 1.58, "values_are": "means over the cells", "cells_without_a_result": 0, "barrier_standard_error_eV": 0.14, "barrier_standard_error_is": "from the 0.27 eV by which such a contact's cells usually scatter", "chemical_potentials_against_the_elements_eV": {"Zn": -1.64, "O": -1.64, "Cr": -0.66, "P": -0.33}, "cells": [{"contact_face": "(001)", "contact_strains_percent": [0.3, -1.2], "area_angstrom2": 72.7, "formula": "Cr36O72P70Zn72", "electron_barrier_eV": 0.1, "hole_barrier_eV": 2.4, "interface_energy_J_per_m2": 1.58, "rough_electron_barrier_at_the_opposite_face_eV": -0.06, "k_mesh": [4, 4, 1], "largest_force_eV_per_angstrom": 0.114, "relaxation_settled": true, "thickest_mixed_layer_angstrom": 0.0, "contact_atoms": 106, "contact_atoms_over_3.6_angstrom_from_the_semiconductors": 84, "structure_from_the_learned_potential": {"lattice_angstrom": [[6.478, 5.61, 0.0], [-6.478, 5.61, 0.0], [3.418, 1.049, 42.256]], "species": ["P", "P", "P", "P", "P", "P", "Cr", "Cr", "Cr", "Cr", "Cr", "Cr", "P", "P", "P", "P", "P", "P", "P", "P", "P", "P", "Zn", "Zn", "Zn", "Zn", "Zn", "Zn", "Zn", "Zn", "O", "O", "O", "O", "O", "O", "O", "O", "Zn", "Zn", "Zn", "Zn", "Zn", "Zn", "Zn", "Zn", "O", "O", "O", "O", "O", "O", "O", "O", "Zn", "Zn", "Zn", "Zn", "Zn", "Zn", "Zn", "Zn", "O", "O", "O", "O", "O", "O", "O", "O", "Zn", "Zn", "Zn", "Zn", "Zn", "Zn", "Zn", "Zn", "O", "O", "O", "O", "O", "O", "O", "O", "Zn", "Zn", "Zn", "Zn", "Zn", "Zn", "Zn", "Zn", "O", "O", "O", "O", "O", "O", "O", "O", "Zn", "Zn", "Zn", "Zn", "Zn", "Zn", "Zn", "Zn", "O", "O", "O", "O", "O", "O", "O", "O", "Zn", "Zn", "Zn", "Zn", "Zn", "Zn", "Zn", "Zn", "O", "O", "O", "O", "O", "O", "O", "O", "Zn", "Zn", "Zn", "Zn", "Zn", "Zn", "Zn", "Zn", "O", "O", "O", "O", "O", "O", "O", "O", "Zn", "Zn", "Zn", "O", "Zn", "Zn", "Zn", "Zn", "Zn", "O", "O", "O", "O", "O", "O", "O", "Cr", "Cr", "Cr", "Cr", "Cr", "Cr", "P", "P", "P", "P", "P", "P", "P", "P", "P", "P", "P", "P", "Cr", "Cr", "Cr", "Cr", "Cr", "Cr", "P", "P", "P", "P", "P", "P", "P", "P", "P", "P", "P", "P", "Cr", "Cr", "Cr", "Cr", "Cr", "Cr", "P", "P", "P", "P", "P", "P", "P", "P", "P", "P", "P", "P", "Cr", "Cr", "Cr", "Cr", "Cr", "Cr", "P", "P", "P", "P", "P", "P", "P", "P", "P", "P", "P", "P", "Cr", "Cr", "Cr", "Cr", "Cr", "Cr", "P", "P", "P", "P", "P", "P"], "cartesian_positions_angstrom": [[1.71, 7.122, -15.64], [0.636, 9.924, -15.631], [-0.484, 1.506, -15.618], [2.754, 4.293, -15.564], [-2.621, 7.103, -15.572], [-1.596, 4.362, -15.546], [-0.463, 6.312, -15.134], [-1.493, 9.101, -15.077], [-4.805, 6.36, -14.974], [3.875, 6.349, -14.949], [-3.671, 3.515, -14.9], [0.497, 3.507, -14.904], [-1.737, 2.678, -13.625], [-0.324, 7.801, -13.489], [5.083, 5.106, -13.419], [-3.7, 5.25, -13.244], [0.485, 5.232, -13.256], [1.467, 2.352, -13.17], [2.501, 6.16, -13.007], [1.785, 8.296, -12.936], [-5.815, 5.874, -12.875], [-2.158, 8.772, -12.827], [-1.624, 2.786, -11.004], [-0.002, 5.565, -10.869], [-3.201, 5.594, -10.819], [3.169, 5.669, -10.765], [1.646, 2.8, -10.763], [1.633, 8.46, -10.603], [0.056, 0.059, -10.535], [-1.644, 8.45, -10.493], [-0.031, 3.683, -10.209], [4.843, 6.574, -10.183], [-1.597, 6.527, -10.171], [-3.15, 3.746, -10.135], [1.525, 6.563, -10.054], [3.177, 3.818, -10.058], [-4.744, 6.566, -10.044], [-0.004, 9.394, -10.036], [-0.014, 3.729, -8.2], [4.841, 6.576, -8.158], [-3.204, 3.745, -8.136], [-1.61, 6.516, -8.142], [1.596, 6.542, -8.084], [3.207, 3.775, -8.063], [-4.819, 6.565, -8.057], [0.007, 9.364, -8.023], [-1.635, 8.402, -7.544], [-0.007, 0.038, -7.533], [1.644, 8.43, -7.516], [-0.012, 5.58, -7.521], [-1.606, 2.809, -7.521], [3.246, 5.646, -7.505], [1.595, 2.829, -7.504], [-3.216, 5.601, -7.501], [-3.231, 5.607, -5.511], [-1.625, 8.41, -5.529], [-1.614, 2.809, -5.534], [-0.005, 5.602, -5.529], [1.628, 8.418, -5.515], [-0.005, 0.015, -5.525], [1.609, 2.815, -5.513], [3.242, 5.623, -5.512], [-4.855, 6.548, -4.92], [3.24, 3.745, -4.922], [-3.232, 3.739, -4.912], [-1.615, 6.55, -4.916], [-0.004, 9.356, -4.931], [4.86, 6.554, -4.912], [-0.005, 3.743, -4.907], [1.612, 6.547, -4.919], [-4.858, 6.545, -2.929], [3.239, 3.74, -2.929], [-3.239, 3.74, -2.929], [-1.619, 6.545, -2.929], [0.0, 9.35, -2.929], [4.858, 6.545, -2.929], [0.0, 3.74, -2.929], [1.619, 6.545, -2.929], [-3.239, 5.61, -2.296], [-1.619, 8.415, -2.296], [-1.619, 2.805, -2.296], [0.0, 5.61, -2.296], [1.619, 8.415, -2.296], [0.0, 0.0, -2.296], [1.619, 2.805, -2.296], [3.239, 5.61, -2.296], [-3.239, 5.61, -0.316], [-1.619, 8.415, -0.316], [-1.619, 2.805, -0.316], [0.0, 5.61, -0.316], [1.619, 8.415, -0.316], [0.0, 0.0, -0.316], [1.619, 2.805, -0.316], [3.239, 5.61, -0.316], [-4.858, 6.545, 0.316], [3.239, 3.74, 0.316], [-3.239, 3.74, 0.316], [-1.619, 6.545, 0.316], [0.0, 9.35, 0.316], [4.858, 6.545, 0.316], [0.0, 3.74, 0.316], [1.619, 6.545, 0.316], [-4.858, 6.545, 2.296], [3.239, 3.74, 2.296], [-3.239, 3.74, 2.296], [-1.619, 6.545, 2.296], [0.0, 9.35, 2.296], [4.858, 6.545, 2.296], [0.0, 3.74, 2.296], [1.619, 6.545, 2.296], [-3.239, 5.61, 2.929], [-1.619, 8.415, 2.929], [-1.619, 2.805, 2.929], [0.0, 5.61, 2.929], [1.619, 8.415, 2.929], [0.0, 0.0, 2.929], [1.619, 2.805, 2.929], [3.239, 5.61, 2.929], [-3.224, 5.59, 4.901], [-1.623, 8.419, 4.901], [-1.618, 2.78, 4.894], [-0.005, 5.616, 4.901], [1.604, 8.417, 4.899], [-0.02, -0.016, 4.896], [1.624, 2.8, 4.898], [3.234, 5.624, 4.9], [-4.863, 6.525, 5.491], [3.236, 3.755, 5.531], [-3.236, 3.714, 5.538], [-1.622, 6.554, 5.542], [-0.005, 9.346, 5.58], [4.857, 6.534, 5.584], [-0.006, 3.736, 5.511], [1.615, 6.552, 5.554], [-4.868, 6.475, 7.438], [-0.008, 3.734, 7.466], [1.603, 6.563, 7.52], [-3.223, 3.663, 7.497], [3.231, 3.788, 7.494], [-0.021, 9.344, 7.554], [4.86, 6.525, 7.559], [-1.629, 6.586, 7.518], [1.622, 2.753, 8.018], [-3.24, 5.555, 8.053], [-0.013, 5.598, 8.105], [-1.663, 8.454, 8.184], [3.213, 5.641, 8.209], [-1.587, 2.793, 8.204], [1.612, 8.427, 8.216], [0.014, -0.0, 8.222], [1.65, 2.638, 9.93], [-3.152, 5.466, 9.981], [-0.082, 5.548, 10.062], [-1.676, 6.55, 10.566], [-1.81, 8.44, 10.178], [-1.437, 2.785, 10.171], [1.589, 8.446, 10.184], [3.118, 5.658, 10.186], [-6.411, 5.604, 10.192], [2.993, 3.8, 10.754], [0.227, 3.722, 10.724], [-3.136, 3.646, 10.767], [4.857, 6.503, 10.754], [-4.682, 6.449, 10.758], [-0.115, 9.337, 10.772], [1.44, 6.596, 10.801], [1.694, 3.694, 12.502], [-3.761, 6.488, 12.555], [0.684, 6.49, 12.625], [-2.674, 3.695, 12.67], [-0.427, 9.3, 12.685], [4.927, 6.496, 12.692], [-1.575, 5.669, 13.137], [-2.653, 8.462, 13.125], [-0.502, 2.887, 13.159], [2.769, 5.65, 13.183], [-5.897, 5.698, 13.204], [1.672, 8.495, 13.22], [1.701, 2.11, 14.248], [0.623, 4.872, 14.276], [-0.466, 7.676, 14.309], [-3.707, 4.932, 14.309], [4.931, 4.878, 14.332], [3.848, 7.706, 14.337], [1.721, 6.902, 15.037], [-2.585, 6.908, 15.033], [-1.502, 4.105, 15.046], [-0.422, 1.306, 15.051], [2.8, 4.09, 15.022], [0.653, 9.722, 15.057], [2.919, 5.748, 16.634], [-0.314, 2.954, 16.645], [1.846, 8.558, 16.645], [-1.395, 5.756, 16.637], [-5.708, 5.768, 16.651], [-2.475, 8.56, 16.63], [-2.631, 3.688, 17.038], [0.604, 6.489, 17.041], [-3.707, 6.492, 17.034], [-0.472, 9.297, 17.043], [1.687, 3.679, 17.037], [4.925, 6.488, 17.041], [1.783, 5.327, 18.658], [-1.456, 2.525, 18.662], [0.702, 8.135, 18.663], [-2.536, 5.332, 18.659], [6.101, 5.332, 18.665], [2.864, 2.526, 18.658], [-0.364, 4.532, 19.328], [2.876, 7.335, 19.33], [-1.443, 7.339, 19.329], [-4.681, 4.533, 19.331], [3.955, 4.531, 19.33], [0.717, 1.727, 19.331], [0.715, 6.539, 20.499], [-2.525, 3.734, 20.496], [-0.368, 9.345, 20.498], [-3.605, 6.541, 20.497], [5.03, 6.537, 20.498], [1.792, 3.733, 20.496], [-1.434, 5.742, 21.169], [1.803, 8.55, 21.168], [-2.518, 8.548, 21.172], [-5.754, 5.741, 21.174], [2.883, 5.737, 21.17], [-0.354, 2.932, 21.171], [2.983, 7.387, 22.788], [-0.251, 4.58, 22.782], [-4.571, 4.584, 22.791], [-1.336, 7.393, 22.788], [0.828, 1.778, 22.792], [4.058, 4.584, 22.795], [-2.568, 5.32, 23.173], [0.658, 8.126, 23.177], [2.828, 2.514, 23.187], [6.064, 5.308, 23.181], [1.742, 5.319, 23.184], [-1.486, 2.501, 23.178], [1.827, 6.967, 24.759], [-1.372, 4.163, 24.786], [0.756, 9.77, 24.793], [-2.463, 6.962, 24.784], [-0.302, 1.341, 24.802], [2.915, 4.159, 24.813], [-0.295, 6.174, 25.483], [-3.518, 3.355, 25.41], [-1.385, 8.991, 25.509], [-4.616, 6.172, 25.466], [4.028, 6.137, 25.47], [0.775, 3.366, 25.476]]}, "structure_relaxed_in_r2scan": {"lattice_angstrom": [[6.478, 5.61, 0.0], [-6.478, 5.61, 0.0], [3.347, 1.022, 42.308]], "species": ["P", "P", "P", "P", "P", "P", "Cr", "Cr", "Cr", "Cr", "Cr", "Cr", "P", "P", "P", "P", "P", "P", "P", "P", "P", "P", "Zn", "Zn", "Zn", "Zn", "Zn", "Zn", "Zn", "Zn", "O", "O", "O", "O", "O", "O", "O", "O", "Zn", "Zn", "Zn", "Zn", "Zn", "Zn", "Zn", "Zn", "O", "O", "O", "O", "O", "O", "O", "O", "Zn", "Zn", "Zn", "Zn", "Zn", "Zn", "Zn", "Zn", "O", "O", "O", "O", "O", "O", "O", "O", "Zn", "Zn", "Zn", "Zn", "Zn", "Zn", "Zn", "Zn", "O", "O", "O", "O", "O", "O", "O", "O", "Zn", "Zn", "Zn", "Zn", "Zn", "Zn", "Zn", "Zn", "O", "O", "O", "O", "O", "O", "O", "O", "Zn", "Zn", "Zn", "Zn", "Zn", "Zn", "Zn", "Zn", "O", "O", "O", "O", "O", "O", "O", "O", "Zn", "Zn", "Zn", "Zn", "Zn", "Zn", "Zn", "Zn", "O", "O", "O", "O", "O", "O", "O", "O", "Zn", "Zn", "Zn", "Zn", "Zn", "Zn", "Zn", "Zn", "O", "O", "O", "O", "O", "O", "O", "O", "Zn", "Zn", "Zn", "O", "Zn", "Zn", "Zn", "Zn", "Zn", "O", "O", "O", "O", "O", "O", "O", "Cr", "Cr", "Cr", "Cr", "Cr", "Cr", "P", "P", "P", "P", "P", "P", "P", "P", "P", "P", "P", "P", "Cr", "Cr", "Cr", "Cr", "Cr", "Cr", "P", "P", "P", "P", "P", "P", "P", "P", "P", "P", "P", "P", "Cr", "Cr", "Cr", "Cr", "Cr", "Cr", "P", "P", "P", "P", "P", "P", "P", "P", "P", "P", "P", "P", "Cr", "Cr", "Cr", "Cr", "Cr", "Cr", "P", "P", "P", "P", "P", "P", "P", "P", "P", "P", "P", "P", "Cr", "Cr", "Cr", "Cr", "Cr", "Cr", "P", "P", "P", "P", "P", "P"], "cartesian_positions_angstrom": [[1.74, 7.15, -15.635], [0.655, 9.961, -15.663], [-0.46, 1.541, -15.641], [2.756, 4.316, -15.63], [-2.596, 7.087, -15.581], [-1.586, 4.387, -15.572], [-0.423, 6.322, -15.142], [-1.49, 9.116, -15.114], [-4.804, 6.383, -14.941], [3.893, 6.363, -14.948], [-3.677, 3.544, -14.892], [0.529, 3.53, -14.893], [-1.763, 2.695, -13.659], [-0.345, 7.83, -13.55], [5.159, 5.094, -13.531], [-3.675, 5.232, -13.28], [0.508, 5.226, -13.263], [1.436, 2.419, -13.182], [2.52, 6.152, -13.036], [1.749, 8.292, -12.954], [-5.851, 5.87, -12.874], [-2.207, 8.804, -12.862], [-1.643, 2.768, -11.05], [0.001, 5.531, -10.905], [-3.208, 5.568, -10.866], [3.159, 5.655, -10.8], [1.63, 2.78, -10.789], [1.623, 8.437, -10.635], [0.064, 0.056, -10.556], [-1.638, 8.444, -10.556], [-0.047, 3.655, -10.202], [4.837, 6.553, -10.182], [-1.601, 6.516, -10.196], [-3.161, 3.729, -10.134], [1.514, 6.545, -10.052], [3.174, 3.796, -10.07], [-4.733, 6.554, -10.033], [-0.008, 9.386, -10.032], [-0.024, 3.716, -8.221], [4.835, 6.569, -8.184], [-3.207, 3.736, -8.16], [-1.614, 6.505, -8.188], [1.59, 6.531, -8.102], [3.204, 3.764, -8.095], [-4.816, 6.558, -8.069], [0.002, 9.356, -8.042], [-1.64, 8.387, -7.54], [-0.011, 0.031, -7.523], [1.639, 8.421, -7.505], [-0.023, 5.57, -7.517], [-1.613, 2.797, -7.509], [3.243, 5.632, -7.499], [1.591, 2.825, -7.495], [-3.213, 5.592, -7.494], [-3.229, 5.603, -5.52], [-1.627, 8.404, -5.544], [-1.616, 2.804, -5.54], [-0.009, 5.598, -5.542], [1.626, 8.415, -5.523], [-0.007, 0.012, -5.534], [1.607, 2.813, -5.521], [3.24, 5.618, -5.522], [-4.856, 6.544, -4.911], [3.24, 3.74, -4.911], [-3.235, 3.735, -4.901], [-1.615, 6.546, -4.903], [-0.007, 9.352, -4.922], [4.858, 6.548, -4.901], [-0.008, 3.739, -4.896], [1.609, 6.541, -4.91], [-4.858, 6.545, -2.929], [3.239, 3.74, -2.929], [-3.239, 3.74, -2.929], [-1.619, 6.545, -2.929], [0.0, 9.35, -2.929], [4.858, 6.545, -2.929], [0.0, 3.74, -2.929], [1.619, 6.545, -2.929], [-3.239, 5.61, -2.296], [-1.619, 8.415, -2.296], [-1.619, 2.805, -2.296], [0.0, 5.61, -2.296], [1.619, 8.415, -2.296], [0.0, 0.0, -2.296], [1.619, 2.805, -2.296], [3.239, 5.61, -2.296], [-3.239, 5.61, -0.316], [-1.619, 8.415, -0.316], [-1.619, 2.805, -0.316], [0.0, 5.61, -0.316], [1.619, 8.415, -0.316], [0.0, 0.0, -0.316], [1.619, 2.805, -0.316], [3.239, 5.61, -0.316], [-4.858, 6.545, 0.316], [3.239, 3.74, 0.316], [-3.239, 3.74, 0.316], [-1.619, 6.545, 0.316], [0.0, 9.35, 0.316], [4.858, 6.545, 0.316], [0.0, 3.74, 0.316], [1.619, 6.545, 0.316], [-4.858, 6.545, 2.296], [3.239, 3.74, 2.296], [-3.239, 3.74, 2.296], [-1.619, 6.545, 2.296], [0.0, 9.35, 2.296], [4.858, 6.545, 2.296], [0.0, 3.74, 2.296], [1.619, 6.545, 2.296], [-3.239, 5.61, 2.929], [-1.619, 8.415, 2.929], [-1.619, 2.805, 2.929], [0.0, 5.61, 2.929], [1.619, 8.415, 2.929], [0.0, 0.0, 2.929], [1.619, 2.805, 2.929], [3.239, 5.61, 2.929], [-3.202, 5.595, 4.913], [-1.613, 8.416, 4.916], [-1.61, 2.78, 4.897], [-0.004, 5.625, 4.916], [1.614, 8.426, 4.902], [-0.013, -0.013, 4.899], [1.636, 2.802, 4.902], [3.244, 5.632, 4.902], [-4.854, 6.523, 5.467], [3.245, 3.764, 5.514], [-3.225, 3.712, 5.528], [-1.614, 6.56, 5.563], [0.006, 9.352, 5.569], [4.867, 6.537, 5.584], [0.001, 3.736, 5.486], [1.627, 6.56, 5.535], [-4.846, 6.473, 7.42], [0.008, 3.727, 7.448], [1.625, 6.575, 7.509], [-3.201, 3.662, 7.498], [3.245, 3.81, 7.486], [0.002, 9.358, 7.555], [4.879, 6.532, 7.57], [-1.61, 6.594, 7.582], [1.643, 2.752, 7.973], [-3.239, 5.546, 8.03], [0.03, 5.584, 8.052], [-1.647, 8.49, 8.149], [3.229, 5.657, 8.205], [-1.564, 2.798, 8.204], [1.63, 8.432, 8.206], [0.036, 0.014, 8.213], [1.691, 2.636, 9.89], [-3.116, 5.462, 9.979], [-0.034, 5.525, 10.031], [-1.612, 6.554, 10.336], [-1.784, 8.447, 10.17], [-1.393, 2.799, 10.182], [1.602, 8.442, 10.185], [3.126, 5.667, 10.195], [-6.379, 5.616, 10.189], [3.016, 3.8, 10.718], [0.277, 3.709, 10.714], [-3.109, 3.64, 10.762], [4.877, 6.508, 10.753], [-4.643, 6.462, 10.746], [-0.092, 9.353, 10.757], [1.435, 6.597, 10.795], [1.711, 3.703, 12.477], [-3.862, 6.484, 12.582], [0.737, 6.516, 12.662], [-2.727, 3.697, 12.669], [-0.41, 9.3, 12.67], [4.908, 6.497, 12.675], [-1.615, 5.68, 13.128], [-2.667, 8.45, 13.139], [-0.51, 2.878, 13.204], [2.782, 5.64, 13.214], [-5.928, 5.694, 13.24], [1.671, 8.511, 13.272], [1.69, 2.121, 14.268], [0.626, 4.862, 14.267], [-0.465, 7.697, 14.311], [-3.711, 4.941, 14.33], [4.933, 4.879, 14.329], [3.87, 7.702, 14.354], [1.72, 6.893, 15.041], [-2.592, 6.911, 15.012], [-1.519, 4.112, 15.026], [-0.45, 1.302, 15.051], [2.773, 4.086, 15.017], [0.629, 9.718, 15.059], [2.907, 5.739, 16.637], [-0.335, 2.959, 16.637], [1.832, 8.558, 16.641], [-1.397, 5.765, 16.616], [-5.726, 5.766, 16.646], [-2.491, 8.559, 16.625], [-2.627, 3.695, 17.033], [0.619, 6.493, 17.044], [-3.705, 6.497, 17.025], [-0.47, 9.299, 17.047], [1.681, 3.684, 17.035], [4.925, 6.489, 17.045], [1.788, 5.331, 18.67], [-1.455, 2.532, 18.67], [0.708, 8.14, 18.671], [-2.527, 5.34, 18.662], [6.103, 5.336, 18.677], [2.867, 2.53, 18.664], [-0.373, 4.536, 19.327], [2.866, 7.336, 19.334], [-1.452, 7.341, 19.332], [-4.689, 4.534, 19.334], [3.944, 4.53, 19.33], [0.705, 1.731, 19.329], [0.71, 6.542, 20.517], [-2.53, 3.738, 20.508], [-0.371, 9.346, 20.516], [-3.61, 6.545, 20.509], [5.027, 6.539, 20.513], [1.788, 3.735, 20.516], [-1.453, 5.738, 21.183], [1.786, 8.546, 21.18], [-2.537, 8.546, 21.186], [-5.773, 5.741, 21.187], [2.865, 5.735, 21.183], [-0.373, 2.931, 21.183], [2.955, 7.381, 22.816], [-0.281, 4.578, 22.813], [-4.605, 4.579, 22.816], [-1.363, 7.389, 22.817], [0.8, 1.777, 22.818], [4.032, 4.579, 22.819], [-2.583, 5.32, 23.184], [0.64, 8.12, 23.178], [2.813, 2.518, 23.192], [6.048, 5.311, 23.181], [1.727, 5.311, 23.186], [-1.502, 2.504, 23.189], [1.798, 6.954, 24.781], [-1.399, 4.158, 24.826], [0.726, 9.764, 24.809], [-2.486, 6.962, 24.818], [-0.323, 1.339, 24.831], [2.894, 4.158, 24.846], [-0.35, 6.167, 25.484], [-3.566, 3.329, 25.402], [-1.432, 8.968, 25.522], [-4.657, 6.172, 25.485], [3.986, 6.146, 25.473], [0.735, 3.359, 25.486]]}}, {"contact_face": "(110)", "contact_strains_percent": [2.1, -1.6], "area_angstrom2": 54.5, "formula": "Cr18O54P37Zn54", "electron_barrier_eV": 0.34, "hole_barrier_eV": 2.16, "interface_energy_J_per_m2": 1.57, "rough_electron_barrier_at_the_opposite_face_eV": -0.25, "k_mesh": [4, 4, 1], "largest_force_eV_per_angstrom": 0.076, "relaxation_settled": true, "thickest_mixed_layer_angstrom": 0.0, "contact_atoms": 55, "contact_atoms_over_3.6_angstrom_from_the_semiconductors": 38, "structure_from_the_learned_potential": {"lattice_angstrom": [[-6.478, 0.0, 0.0], [-1.619, -8.415, 0.0], [-0.823, 3.808, 37.396]], "species": ["P", "P", "Cr", "Cr", "P", "P", "Cr", "Cr", "P", "P", "P", "P", "P", "P", "Zn", "Zn", "Zn", "Zn", "Zn", "Zn", "O", "O", "O", "O", "O", "O", "Zn", "Zn", "Zn", "Zn", "Zn", "Zn", "O", "O", "O", "O", "O", "O", "Zn", "Zn", "Zn", "Zn", "Zn", "Zn", "O", "O", "O", "O", "O", "O", "Zn", "Zn", "Zn", "Zn", "Zn", "Zn", "O", "O", "O", "O", "O", "O", "Zn", "Zn", "Zn", "Zn", "Zn", "Zn", "O", "O", "O", "O", "O", "O", "Zn", "Zn", "Zn", "Zn", "Zn", "Zn", "O", "O", "O", "O", "O", "O", "Zn", "Zn", "Zn", "Zn", "Zn", "Zn", "O", "O", "O", "O", "O", "O", "Zn", "Zn", "Zn", "Zn", "Zn", "Zn", "O", "O", "O", "O", "O", "O", "Zn", "Zn", "Zn", "Zn", "Zn", "Zn", "O", "O", "O", "O", "O", "O", "P", "Cr", "Cr", "P", "P", "P", "P", "P", "Cr", "P", "Cr", "P", "P", "Cr", "Cr", "P", "P", "P", "P", "Cr", "Cr", "P", "P", "P", "P", "Cr", "Cr", "P", "P", "P", "P", "Cr", "Cr", "P", "P", "P", "P", "Cr", "Cr", "P", "P"], "cartesian_positions_angstrom": [[-6.353, -7.862, -15.361], [-5.543, -3.658, -15.351], [-6.75, -5.635, -14.768], [-5.938, -1.433, -14.718], [-1.316, 0.062, -14.514], [-2.124, -4.133, -14.53], [-4.195, -4.987, -13.904], [-3.412, -0.744, -13.879], [-2.32, -6.388, -13.58], [-1.523, -2.234, -13.481], [-5.198, -6.904, -13.229], [-4.439, -2.68, -13.153], [-6.188, -5.107, -12.66], [-5.39, -0.808, -12.634], [-1.603, -2.759, -10.954], [-6.445, -0.045, -10.624], [-4.845, -2.812, -10.671], [-4.9, -8.379, -10.839], [-3.203, -5.622, -10.932], [-6.491, -5.565, -10.412], [-3.229, -7.488, -10.225], [-3.2, -1.823, -10.177], [-1.7, -4.599, -10.149], [-6.508, -1.946, -10.047], [-6.462, -7.468, -10.018], [-4.748, -4.675, -10.057], [-3.216, -1.847, -8.174], [-6.493, -1.898, -8.072], [-1.668, -4.637, -8.141], [-3.242, -7.474, -8.183], [-6.469, -7.486, -8.03], [-4.809, -4.658, -8.069], [-6.489, -5.569, -7.554], [-3.22, -5.639, -7.502], [-3.212, 0.006, -7.516], [-0.02, -0.002, -7.528], [-4.829, -2.778, -7.514], [-1.645, -2.8, -7.487], [-6.481, -5.596, -5.541], [-4.85, -2.796, -5.52], [-3.23, 0.001, -5.523], [-3.233, -5.618, -5.513], [-1.627, -2.802, -5.506], [-0.006, 0.002, -5.527], [-1.618, -4.674, -4.911], [-6.475, -1.867, -4.916], [-6.477, -7.47, -4.932], [-4.856, -4.672, -4.924], [-3.239, -1.86, -4.904], [-3.237, -7.481, -4.907], [-1.619, -4.675, -2.929], [-6.478, -1.87, -2.929], [-6.478, -7.48, -2.929], [-4.858, -4.675, -2.929], [-3.239, -1.87, -2.929], [-3.239, -7.48, -2.929], [-6.478, -5.61, -2.296], [-4.858, -2.805, -2.296], [-3.239, 0.0, -2.296], [-3.239, -5.61, -2.296], [-1.619, -2.805, -2.296], [0.0, 0.0, -2.296], [-6.478, -5.61, -0.316], [-4.858, -2.805, -0.316], [-3.239, 0.0, -0.316], [-3.239, -5.61, -0.316], [-1.619, -2.805, -0.316], [0.0, 0.0, -0.316], [-1.619, -4.675, 0.316], [-6.478, -1.87, 0.316], [-6.478, -7.48, 0.316], [-4.858, -4.675, 0.316], [-3.239, -1.87, 0.316], [-3.239, -7.48, 0.316], [-1.619, -4.675, 2.296], [-6.478, -1.87, 2.296], [-6.478, -7.48, 2.296], [-4.858, -4.675, 2.296], [-3.239, -1.87, 2.296], [-3.239, -7.48, 2.296], [-6.478, -5.61, 2.929], [-4.858, -2.805, 2.929], [-3.239, 0.0, 2.929], [-3.239, -5.61, 2.929], [-1.619, -2.805, 2.929], [0.0, 0.0, 2.929], [-6.465, -5.638, 4.898], [-4.867, -2.81, 4.889], [-3.265, -0.003, 4.905], [-3.238, -5.613, 4.904], [-1.619, -2.786, 4.905], [0.01, -0.005, 4.898], [-1.604, -4.67, 5.479], [-6.467, -1.867, 5.573], [-6.49, -7.49, 5.598], [-4.861, -4.67, 5.53], [-3.256, -1.876, 5.549], [-3.243, -7.498, 5.506], [-3.242, -7.54, 7.462], [-1.54, -4.687, 7.43], [-4.868, -4.665, 7.496], [-3.298, -1.866, 7.513], [-6.441, -1.85, 7.54], [-6.513, -7.496, 7.599], [-3.205, -5.619, 7.96], [-1.628, -2.792, 8.043], [-6.449, -5.606, 8.15], [-3.233, -0.013, 8.15], [-0.052, -0.026, 8.268], [-4.871, -2.825, 8.293], [-3.047, -5.614, 9.857], [-1.716, -2.912, 9.937], [-4.849, -8.28, 10.126], [-6.442, -5.666, 10.187], [-1.7, -8.27, 10.28], [-4.824, -2.947, 10.272], [-6.505, -7.519, 10.632], [-1.555, -4.678, 10.592], [-3.213, -1.815, 10.691], [-4.688, -4.867, 10.768], [-3.294, -7.293, 10.857], [-6.535, -2.021, 11.014], [-0.813, -2.623, 12.39], [-3.978, -5.831, 12.388], [-2.968, -1.71, 12.549], [-4.928, -7.786, 13.182], [-4.054, -3.595, 13.235], [-5.79, -5.517, 13.692], [-4.908, -1.256, 13.728], [-2.342, -6.04, 14.022], [-6.155, -3.195, 14.345], [-1.553, -1.716, 14.376], [-6.897, -7.422, 14.427], [-1.717, -4.136, 15.067], [-2.492, -8.193, 15.122], [-4.363, -6.791, 15.245], [-3.56, -2.601, 15.256], [-3.983, -0.334, 15.9], [-4.786, -4.554, 15.868], [-5.687, -2.205, 16.457], [-6.489, -6.406, 16.454], [-7.715, -8.364, 17.124], [-6.914, -4.174, 17.098], [-3.084, -6.887, 17.149], [-2.262, -2.705, 17.14], [-2.454, -4.982, 17.98], [-1.643, -0.782, 17.974], [-4.3, -3.513, 18.011], [-5.106, -7.717, 18.027], [-4.731, -1.262, 18.684], [-5.537, -5.468, 18.684], [-6.41, -3.146, 19.253], [-7.224, -7.348, 19.262], [-0.372, -0.894, 19.91], [-1.183, -5.103, 19.914], [-3.834, -7.83, 19.965], [-3.03, -3.628, 19.958], [-3.218, -5.922, 20.82], [-2.409, -1.713, 20.796], [-5.045, -4.444, 20.806], [-4.232, -0.231, 20.808], [-5.442, -2.192, 21.468], [-6.26, -6.401, 21.482]]}, "structure_relaxed_in_r2scan": {"lattice_angstrom": [[-6.478, 0.0, 0.0], [-1.619, -8.415, 0.0], [-0.71, 3.858, 37.276]], "species": ["P", "P", "Cr", "Cr", "P", "P", "Cr", "Cr", "P", "P", "P", "P", "P", "P", "Zn", "Zn", "Zn", "Zn", "Zn", "Zn", "O", "O", "O", "O", "O", "O", "Zn", "Zn", "Zn", "Zn", "Zn", "Zn", "O", "O", "O", "O", "O", "O", "Zn", "Zn", "Zn", "Zn", "Zn", "Zn", "O", "O", "O", "O", "O", "O", "Zn", "Zn", "Zn", "Zn", "Zn", "Zn", "O", "O", "O", "O", "O", "O", "Zn", "Zn", "Zn", "Zn", "Zn", "Zn", "O", "O", "O", "O", "O", "O", "Zn", "Zn", "Zn", "Zn", "Zn", "Zn", "O", "O", "O", "O", "O", "O", "Zn", "Zn", "Zn", "Zn", "Zn", "Zn", "O", "O", "O", "O", "O", "O", "Zn", "Zn", "Zn", "Zn", "Zn", "Zn", "O", "O", "O", "O", "O", "O", "Zn", "Zn", "Zn", "Zn", "Zn", "Zn", "O", "O", "O", "O", "O", "O", "P", "Cr", "Cr", "P", "P", "P", "P", "P", "Cr", "P", "Cr", "P", "P", "Cr", "Cr", "P", "P", "P", "P", "Cr", "Cr", "P", "P", "P", "P", "Cr", "Cr", "P", "P", "P", "P", "Cr", "Cr", "P", "P", "P", "P", "Cr", "Cr", "P", "P"], "cartesian_positions_angstrom": [[-6.467, -7.848, -15.355], [-5.703, -3.652, -15.37], [-6.852, -5.605, -14.776], [-6.027, -1.409, -14.71], [-1.394, 0.092, -14.481], [-2.216, -4.062, -14.556], [-4.281, -4.95, -13.953], [-3.484, -0.668, -13.85], [-2.441, -6.284, -13.65], [-1.634, -2.161, -13.47], [-5.28, -6.872, -13.299], [-4.529, -2.634, -13.081], [-6.247, -5.091, -12.675], [-5.468, -0.73, -12.678], [-1.596, -2.772, -10.978], [-6.42, -0.061, -10.619], [-4.827, -2.833, -10.676], [-4.849, -8.435, -10.986], [-3.18, -5.646, -10.931], [-6.463, -5.6, -10.431], [-3.211, -7.51, -10.229], [-3.182, -1.843, -10.16], [-1.676, -4.62, -10.15], [-6.499, -1.969, -10.045], [-6.408, -7.503, -10.037], [-4.723, -4.703, -10.059], [-3.202, -1.854, -8.19], [-6.486, -1.914, -8.085], [-1.658, -4.648, -8.16], [-3.236, -7.489, -8.216], [-6.444, -7.509, -8.066], [-4.794, -4.673, -8.083], [-6.476, -5.588, -7.556], [-3.207, -5.656, -7.498], [-3.192, -0.007, -7.5], [-0.004, -0.012, -7.532], [-4.817, -2.793, -7.51], [-1.636, -2.816, -7.476], [-6.475, -5.603, -5.556], [-4.842, -2.801, -5.529], [-3.221, -0.003, -5.526], [-3.225, -5.625, -5.522], [-1.621, -2.807, -5.509], [0.001, -0.001, -5.544], [-1.61, -4.682, -4.905], [-6.468, -1.87, -4.912], [-6.471, -7.476, -4.925], [-4.851, -4.68, -4.919], [-3.234, -1.866, -4.896], [-3.226, -7.488, -4.899], [-1.619, -4.675, -2.929], [-6.478, -1.87, -2.929], [-6.478, -7.48, -2.929], [-4.858, -4.675, -2.929], [-3.239, -1.87, -2.929], [-3.239, -7.48, -2.929], [-6.478, -5.61, -2.296], [-4.858, -2.805, -2.296], [-3.239, 0.0, -2.296], [-3.239, -5.61, -2.296], [-1.619, -2.805, -2.296], [0.0, 0.0, -2.296], [-6.478, -5.61, -0.316], [-4.858, -2.805, -0.316], [-3.239, 0.0, -0.316], [-3.239, -5.61, -0.316], [-1.619, -2.805, -0.316], [0.0, 0.0, -0.316], [-1.619, -4.675, 0.316], [-6.478, -1.87, 0.316], [-6.478, -7.48, 0.316], [-4.858, -4.675, 0.316], [-3.239, -1.87, 0.316], [-3.239, -7.48, 0.316], [-1.619, -4.675, 2.296], [-6.478, -1.87, 2.296], [-6.478, -7.48, 2.296], [-4.858, -4.675, 2.296], [-3.239, -1.87, 2.296], [-3.239, -7.48, 2.296], [-6.478, -5.61, 2.929], [-4.858, -2.805, 2.929], [-3.239, 0.0, 2.929], [-3.239, -5.61, 2.929], [-1.619, -2.805, 2.929], [0.0, 0.0, 2.929], [-6.457, -5.642, 4.909], [-4.862, -2.812, 4.896], [-3.26, -0.002, 4.917], [-3.228, -5.617, 4.914], [-1.612, -2.788, 4.917], [0.012, -0.005, 4.906], [-1.595, -4.674, 5.47], [-6.459, -1.868, 5.56], [-6.489, -7.494, 5.59], [-4.852, -4.673, 5.519], [-3.253, -1.877, 5.535], [-3.239, -7.501, 5.507], [-3.239, -7.539, 7.48], [-1.525, -4.693, 7.436], [-4.846, -4.677, 7.496], [-3.292, -1.871, 7.511], [-6.428, -1.854, 7.541], [-6.518, -7.506, 7.61], [-3.186, -5.622, 7.957], [-1.618, -2.795, 8.003], [-6.43, -5.617, 8.127], [-3.235, -0.019, 8.138], [-0.052, -0.034, 8.267], [-4.862, -2.839, 8.276], [-3.004, -5.592, 9.875], [-1.705, -2.88, 9.912], [-4.869, -8.302, 10.128], [-6.413, -5.663, 10.184], [-1.715, -8.285, 10.311], [-4.798, -2.954, 10.273], [-6.518, -7.518, 10.629], [-1.501, -4.64, 10.556], [-3.197, -1.828, 10.652], [-4.658, -4.885, 10.768], [-3.318, -7.281, 10.813], [-6.508, -2.019, 10.952], [-0.79, -2.501, 12.376], [-4.01, -5.895, 12.407], [-2.953, -1.738, 12.56], [-4.905, -7.877, 13.2], [-4.09, -3.652, 13.211], [-5.811, -5.502, 13.699], [-4.957, -1.249, 13.659], [-2.37, -6.071, 14.001], [-6.199, -3.198, 14.328], [-1.609, -1.769, 14.385], [-6.936, -7.435, 14.396], [-1.767, -4.147, 15.04], [-2.529, -8.213, 15.08], [-4.399, -6.794, 15.191], [-3.617, -2.608, 15.221], [-3.997, -0.324, 15.84], [-4.818, -4.547, 15.831], [-5.731, -2.194, 16.4], [-6.52, -6.412, 16.411], [-7.735, -8.346, 17.085], [-6.931, -4.155, 17.058], [-3.095, -6.882, 17.074], [-2.289, -2.698, 17.088], [-2.485, -4.957, 17.915], [-1.675, -0.748, 17.902], [-4.334, -3.492, 17.935], [-5.145, -7.694, 17.936], [-4.732, -1.22, 18.596], [-5.532, -5.424, 18.608], [-6.444, -3.107, 19.155], [-7.255, -7.308, 19.181], [-0.367, -0.832, 19.815], [-1.177, -5.045, 19.834], [-3.832, -7.774, 19.859], [-3.031, -3.579, 19.869], [-3.231, -5.843, 20.714], [-2.426, -1.639, 20.674], [-5.061, -4.387, 20.688], [-4.246, -0.166, 20.691], [-5.437, -2.122, 21.334], [-6.268, -6.324, 21.385]]}}, {"contact_face": "(20-1)", "contact_strains_percent": [2.3, -4.3], "area_angstrom2": 72.7, "formula": "Cr32O72P64Zn72", "electron_barrier_eV": -0.09, "hole_barrier_eV": 2.59, "interface_energy_J_per_m2": 1.37, "rough_electron_barrier_at_the_opposite_face_eV": 0.13, "k_mesh": [4, 2, 1], "largest_force_eV_per_angstrom": 0.154, "relaxation_settled": true, "thickest_mixed_layer_angstrom": 0.0, "contact_atoms": 96, "contact_atoms_over_3.6_angstrom_from_the_semiconductors": 70, "structure_from_the_learned_potential": {"lattice_angstrom": [[-3.239, 5.61, 0.0], [-8.097, -8.415, 0.0], [-3.884, -2.063, 40.44]], "species": ["P", "P", "P", "P", "P", "P", "P", "P", "Cr", "Cr", "Cr", "Cr", "Cr", "Cr", "Cr", "Cr", "P", "P", "P", "P", "P", "P", "P", "P", "Zn", "Zn", "Zn", "Zn", "Zn", "Zn", "Zn", "Zn", "O", "O", "O", "O", "O", "O", "O", "O", "Zn", "Zn", "Zn", "Zn", "Zn", "Zn", "Zn", "Zn", "O", "O", "O", "O", "O", "O", "O", "O", "Zn", "Zn", "Zn", "Zn", "Zn", "Zn", "Zn", "Zn", "O", "O", "O", "O", "O", "O", "O", "O", "Zn", "Zn", "Zn", "Zn", "Zn", "Zn", "Zn", "Zn", "O", "O", "O", "O", "O", "O", "O", "O", "Zn", "Zn", "Zn", "Zn", "Zn", "Zn", "Zn", "Zn", "O", "O", "O", "O", "O", "O", "O", "O", "Zn", "Zn", "Zn", "Zn", "Zn", "Zn", "Zn", "Zn", "O", "O", "O", "O", "O", "O", "O", "O", "Zn", "Zn", "Zn", "Zn", "Zn", "Zn", "Zn", "Zn", "O", "O", "O", "O", "O", "O", "O", "O", "Zn", "Zn", "Zn", "Zn", "Zn", "Zn", "Zn", "Zn", "O", "O", "O", "O", "O", "O", "O", "O", "O", "O", "Zn", "Zn", "Zn", "O", "Zn", "Zn", "Zn", "Zn", "Zn", "O", "O", "O", "O", "O", "P", "P", "P", "P", "P", "P", "P", "P", "Cr", "Cr", "Cr", "Cr", "Cr", "Cr", "Cr", "Cr", "P", "P", "P", "P", "P", "P", "P", "P", "P", "P", "P", "P", "P", "P", "P", "P", "Cr", "Cr", "Cr", "Cr", "Cr", "Cr", "Cr", "Cr", "P", "P", "P", "P", "P", "P", "P", "P", "P", "P", "P", "P", "P", "P", "P", "P", "Cr", "Cr", "Cr", "Cr", "Cr", "Cr", "Cr", "Cr", "P", "P", "P", "P", "P", "P", "P", "P"], "cartesian_positions_angstrom": [[-9.809, -5.25, -15.566], [-3.741, 1.086, -15.548], [-7.778, -3.155, -15.556], [-5.755, -1.025, -15.533], [-6.921, -6.256, -15.218], [-4.898, -4.124, -15.207], [-2.876, -1.988, -15.198], [-0.854, 0.085, -15.205], [-3.92, 3.43, -14.753], [-9.995, -2.916, -14.757], [-5.949, 1.334, -14.732], [-7.972, -0.798, -14.736], [-8.212, -4.847, -13.988], [-2.152, 1.514, -13.976], [-6.19, -2.711, -13.964], [-4.156, -0.55, -13.938], [-2.025, -0.697, -13.066], [-4.062, -2.828, -13.108], [-6.085, -5.006, -13.109], [-8.102, -7.134, -13.088], [-2.214, 3.706, -13.091], [-8.316, -2.614, -13.088], [-6.305, -0.433, -13.064], [-4.305, 1.758, -13.052], [-4.817, 2.725, -10.802], [-8.139, -8.27, -10.797], [-6.458, -5.556, -10.771], [-4.794, -2.872, -10.76], [-6.457, -0.061, -10.724], [-8.126, -2.747, -10.723], [-1.707, 2.94, -10.759], [-3.194, -0.069, -10.728], [-8.121, -4.646, -10.162], [-1.692, 1.063, -10.154], [-3.331, 3.869, -10.125], [-3.178, -1.925, -10.107], [-6.423, -1.955, -10.111], [-9.736, -1.798, -10.088], [-4.801, -4.711, -10.067], [-4.822, 0.85, -10.09], [-8.104, -4.657, -8.148], [-3.269, 3.788, -8.133], [-6.455, -1.894, -8.114], [-9.727, -1.841, -8.103], [-4.839, -4.686, -8.085], [-1.637, 0.981, -8.143], [-3.213, -1.889, -8.113], [-4.842, 0.912, -8.103], [-3.211, -0.014, -7.518], [-9.737, -5.565, -7.538], [-8.104, -2.79, -7.527], [-8.121, -8.371, -7.52], [-6.492, -5.577, -7.51], [-4.834, -2.811, -7.501], [-6.461, -0.025, -7.504], [-4.838, 2.784, -7.509], [-8.101, -2.8, -5.532], [-6.472, -0.008, -5.516], [-4.85, 2.801, -5.52], [-6.485, -5.599, -5.52], [-4.851, -2.806, -5.514], [-3.229, -0.002, -5.527], [-9.723, -5.594, -5.542], [-0.009, 0.015, -5.528], [-9.718, -1.862, -4.917], [-4.854, -4.679, -4.912], [-3.23, -1.869, -4.912], [-8.104, -4.666, -4.914], [-6.476, -1.878, -4.911], [-4.851, 0.93, -4.913], [-3.241, 3.756, -4.915], [-1.623, 0.955, -4.915], [-9.716, -1.87, -2.929], [-4.858, -4.675, -2.929], [-3.239, -1.87, -2.929], [-8.097, -4.675, -2.929], [-6.478, -1.87, -2.929], [-4.858, 0.935, -2.929], [-3.239, 3.74, -2.929], [-1.619, 0.935, -2.929], [-8.097, -2.805, -2.296], [-6.478, 0.0, -2.296], [-4.858, 2.805, -2.296], [-6.478, -5.61, -2.296], [-4.858, -2.805, -2.296], [-3.239, 0.0, -2.296], [-9.716, -5.61, -2.296], [0.0, 0.0, -2.296], [-8.097, -2.805, -0.316], [-6.478, 0.0, -0.316], [-4.858, 2.805, -0.316], [-6.478, -5.61, -0.316], [-4.858, -2.805, -0.316], [-3.239, 0.0, -0.316], [-9.716, -5.61, -0.316], [0.0, 0.0, -0.316], [-9.716, -1.87, 0.316], [-4.858, -4.675, 0.316], [-3.239, -1.87, 0.316], [-8.097, -4.675, 0.316], [-6.478, -1.87, 0.316], [-4.858, 0.935, 0.316], [-3.239, 3.74, 0.316], [-1.619, 0.935, 0.316], [-9.716, -1.87, 2.296], [-4.858, -4.675, 2.296], [-3.239, -1.87, 2.296], [-8.097, -4.675, 2.296], [-6.478, -1.87, 2.296], [-4.858, 0.935, 2.296], [-3.239, 3.74, 2.296], [-1.619, 0.935, 2.296], [-8.097, -2.805, 2.929], [-6.478, 0.0, 2.929], [-4.858, 2.805, 2.929], [-6.478, -5.61, 2.929], [-4.858, -2.805, 2.929], [-3.239, 0.0, 2.929], [-9.716, -5.61, 2.929], [0.0, 0.0, 2.929], [-8.108, -2.787, 4.88], [-6.48, -0.006, 4.879], [-4.878, 2.812, 4.909], [-6.478, -5.598, 4.877], [-4.834, -2.804, 4.911], [-3.234, -0.047, 4.922], [-9.722, -5.607, 4.908], [0.004, -0.007, 4.895], [-9.711, -1.844, 5.554], [-4.856, -4.691, 5.56], [-3.247, -1.9, 5.635], [-8.075, -4.647, 5.526], [-6.482, -1.873, 5.536], [-4.872, 0.92, 5.502], [-3.249, 3.742, 5.53], [-1.614, 0.93, 5.493], [-6.494, -1.882, 7.471], [-4.855, 0.924, 7.453], [-4.848, -4.716, 7.5], [-8.052, -4.603, 7.472], [-9.755, -1.812, 7.499], [-1.598, 0.929, 7.467], [-3.243, -1.933, 7.694], [-3.268, 3.723, 7.51], [-9.649, -5.571, 7.952], [-3.242, 0.024, 8.026], [-4.81, 2.71, 8.193], [-11.298, -2.797, 8.117], [-4.995, -2.896, 8.174], [-8.138, -2.74, 8.216], [-6.479, -0.039, 8.228], [-6.478, -5.565, 8.298], [-3.158, 3.71, 10.464], [-3.291, -1.884, 10.064], [-1.635, 2.798, 9.894], [-3.108, -0.003, 10.0], [-8.282, -2.661, 10.112], [-1.589, 1.011, 10.402], [-4.887, -2.817, 10.125], [-6.367, -0.126, 10.122], [-6.509, -5.365, 10.199], [-3.366, 5.524, 10.102], [-4.841, 2.893, 10.245], [-8.24, -4.524, 10.816], [-6.589, -2.007, 10.975], [-4.58, -4.678, 10.994], [-4.768, 0.442, 11.098], [-9.567, -1.507, 11.126], [-8.564, -4.428, 12.544], [-4.486, -4.484, 12.688], [-5.532, 3.166, 12.727], [-4.597, 0.036, 12.708], [-0.365, -0.332, 12.818], [-6.603, -2.182, 12.718], [-9.699, -1.149, 12.751], [-2.596, 2.066, 12.98], [-4.48, -2.286, 13.559], [-6.534, -4.449, 13.598], [-2.488, -0.188, 13.637], [-8.534, -6.516, 13.653], [-7.976, -0.735, 14.263], [-5.957, 1.381, 14.312], [-10.01, -2.8, 14.41], [-3.919, 3.52, 14.447], [-5.79, -0.901, 14.842], [-7.82, -3.025, 14.85], [-9.796, -5.058, 14.879], [-3.779, 1.222, 14.898], [-4.92, -3.962, 15.159], [-2.908, -1.863, 15.177], [-0.874, 0.222, 15.23], [-6.936, -6.085, 15.212], [-10.253, -2.496, 16.795], [-4.181, 3.803, 16.804], [-6.206, 1.708, 16.769], [-8.228, -0.391, 16.768], [-9.414, -5.539, 16.998], [-3.342, 0.766, 17.007], [-5.377, -1.338, 16.96], [-7.395, -3.431, 16.967], [-7.216, -5.74, 17.55], [-1.152, 0.573, 17.573], [-3.183, -1.546, 17.546], [-5.2, -3.645, 17.525], [-2.586, 4.24, 18.47], [-4.615, 2.13, 18.465], [-6.637, 0.028, 18.447], [-8.656, -2.07, 18.456], [-8.486, -4.357, 18.992], [-2.419, 1.952, 19.003], [-4.449, -0.165, 18.988], [-6.464, -2.261, 18.98], [-7.65, -7.423, 19.233], [-1.585, -1.116, 19.23], [-3.611, -3.223, 19.214], [-5.628, -5.323, 19.217], [-2.859, 4.566, 20.859], [-4.886, 2.457, 20.852], [-6.91, 0.356, 20.849], [-8.931, -1.743, 20.856], [-2.018, 1.5, 21.103], [-4.044, -0.607, 21.091], [-6.071, -2.706, 21.089], [-8.093, -4.806, 21.098], [-7.923, -7.1, 21.619], [-1.852, -0.795, 21.614], [-3.878, -2.899, 21.607], [-5.902, -4.996, 21.613], [-3.289, 2.878, 22.523], [-5.316, 0.773, 22.514], [-7.34, -1.324, 22.521], [-9.361, -3.426, 22.529], [-9.19, -5.729, 23.103], [-3.12, 0.574, 23.093], [-5.146, -1.525, 23.094], [-7.168, -3.62, 23.106], [-3.497, 5.24, 23.302], [-5.525, 3.136, 23.29], [-7.552, 1.038, 23.29], [-9.573, -1.063, 23.302]]}, "structure_relaxed_in_r2scan": {"lattice_angstrom": [[-3.239, 5.61, 0.0], [-8.097, -8.415, 0.0], [-3.84, -1.951, 40.4]], "species": ["P", "P", "P", "P", "P", "P", "P", "P", "Cr", "Cr", "Cr", "Cr", "Cr", "Cr", "Cr", "Cr", "P", "P", "P", "P", "P", "P", "P", "P", "Zn", "Zn", "Zn", "Zn", "Zn", "Zn", "Zn", "Zn", "O", "O", "O", "O", "O", "O", "O", "O", "Zn", "Zn", "Zn", "Zn", "Zn", "Zn", "Zn", "Zn", "O", "O", "O", "O", "O", "O", "O", "O", "Zn", "Zn", "Zn", "Zn", "Zn", "Zn", "Zn", "Zn", "O", "O", "O", "O", "O", "O", "O", "O", "Zn", "Zn", "Zn", "Zn", "Zn", "Zn", "Zn", "Zn", "O", "O", "O", "O", "O", "O", "O", "O", "Zn", "Zn", "Zn", "Zn", "Zn", "Zn", "Zn", "Zn", "O", "O", "O", "O", "O", "O", "O", "O", "Zn", "Zn", "Zn", "Zn", "Zn", "Zn", "Zn", "Zn", "O", "O", "O", "O", "O", "O", "O", "O", "Zn", "Zn", "Zn", "Zn", "Zn", "Zn", "Zn", "Zn", "O", "O", "O", "O", "O", "O", "O", "O", "Zn", "Zn", "Zn", "Zn", "Zn", "Zn", "Zn", "Zn", "O", "O", "O", "O", "O", "O", "O", "O", "O", "O", "Zn", "Zn", "Zn", "O", "Zn", "Zn", "Zn", "Zn", "Zn", "O", "O", "O", "O", "O", "P", "P", "P", "P", "P", "P", "P", "P", "Cr", "Cr", "Cr", "Cr", "Cr", "Cr", "Cr", "Cr", "P", "P", "P", "P", "P", "P", "P", "P", "P", "P", "P", "P", "P", "P", "P", "P", "Cr", "Cr", "Cr", "Cr", "Cr", "Cr", "Cr", "Cr", "P", "P", "P", "P", "P", "P", "P", "P", "P", "P", "P", "P", "P", "P", "P", "P", "Cr", "Cr", "Cr", "Cr", "Cr", "Cr", "Cr", "Cr", "P", "P", "P", "P", "P", "P", "P", "P"], "cartesian_positions_angstrom": [[-9.838, -5.326, -15.574], [-3.78, 1.013, -15.562], [-7.809, -3.234, -15.574], [-5.797, -1.106, -15.559], [-6.966, -6.283, -15.232], [-4.949, -4.156, -15.224], [-2.925, -2.022, -15.211], [-0.893, 0.06, -15.218], [-3.952, 3.4, -14.731], [-10.013, -2.946, -14.729], [-5.984, 1.308, -14.717], [-7.997, -0.826, -14.716], [-8.239, -4.885, -13.986], [-2.188, 1.475, -13.973], [-6.221, -2.753, -13.971], [-4.205, -0.601, -13.944], [-2.061, -0.746, -13.149], [-4.089, -2.877, -13.163], [-6.091, -5.041, -13.168], [-8.098, -7.173, -13.163], [-2.245, 3.698, -13.099], [-8.336, -2.58, -13.109], [-6.349, -0.389, -13.085], [-4.354, 1.766, -13.067], [-4.802, 2.714, -10.822], [-8.128, -8.249, -10.841], [-6.444, -5.535, -10.804], [-4.758, -2.868, -10.781], [-6.437, -0.068, -10.748], [-8.11, -2.729, -10.752], [-1.702, 2.987, -10.771], [-3.157, -0.063, -10.732], [-8.103, -4.626, -10.155], [-1.67, 1.095, -10.163], [-3.343, 3.897, -10.123], [-3.15, -1.923, -10.105], [-6.396, -1.964, -10.112], [-9.729, -1.782, -10.101], [-4.784, -4.71, -10.07], [-4.798, 0.836, -10.085], [-8.094, -4.646, -8.163], [-3.269, 3.801, -8.148], [-6.443, -1.892, -8.133], [-9.721, -1.829, -8.128], [-4.83, -4.682, -8.103], [-1.625, 0.996, -8.167], [-3.201, -1.886, -8.126], [-4.832, 0.912, -8.116], [-3.194, -0.01, -7.516], [-9.733, -5.552, -7.536], [-8.099, -2.778, -7.523], [-8.115, -8.357, -7.514], [-6.485, -5.57, -7.503], [-4.822, -2.808, -7.494], [-6.453, -0.024, -7.497], [-4.828, 2.783, -7.5], [-8.099, -2.796, -5.542], [-6.468, -0.008, -5.522], [-4.846, 2.802, -5.524], [-6.482, -5.596, -5.526], [-4.846, -2.804, -5.52], [-3.222, 0.001, -5.536], [-9.721, -5.588, -5.552], [-0.006, 0.021, -5.536], [-9.715, -1.859, -4.908], [-4.85, -4.678, -4.904], [-3.226, -1.867, -4.904], [-8.102, -4.663, -4.907], [-6.473, -1.878, -4.903], [-4.846, 0.93, -4.906], [-3.238, 3.76, -4.908], [-1.62, 0.961, -4.907], [-9.716, -1.87, -2.929], [-4.858, -4.675, -2.929], [-3.239, -1.87, -2.929], [-8.097, -4.675, -2.929], [-6.478, -1.87, -2.929], [-4.858, 0.935, -2.929], [-3.239, 3.74, -2.929], [-1.619, 0.935, -2.929], [-8.097, -2.805, -2.296], [-6.478, 0.0, -2.296], [-4.858, 2.805, -2.296], [-6.478, -5.61, -2.296], [-4.858, -2.805, -2.296], [-3.239, 0.0, -2.296], [-9.716, -5.61, -2.296], [0.0, 0.0, -2.296], [-8.097, -2.805, -0.316], [-6.478, 0.0, -0.316], [-4.858, 2.805, -0.316], [-6.478, -5.61, -0.316], [-4.858, -2.805, -0.316], [-3.239, 0.0, -0.316], [-9.716, -5.61, -0.316], [0.0, 0.0, -0.316], [-9.716, -1.87, 0.316], [-4.858, -4.675, 0.316], [-3.239, -1.87, 0.316], [-8.097, -4.675, 0.316], [-6.478, -1.87, 0.316], [-4.858, 0.935, 0.316], [-3.239, 3.74, 0.316], [-1.619, 0.935, 0.316], [-9.716, -1.87, 2.296], [-4.858, -4.675, 2.296], [-3.239, -1.87, 2.296], [-8.097, -4.675, 2.296], [-6.478, -1.87, 2.296], [-4.858, 0.935, 2.296], [-3.239, 3.74, 2.296], [-1.619, 0.935, 2.296], [-8.097, -2.805, 2.929], [-6.478, 0.0, 2.929], [-4.858, 2.805, 2.929], [-6.478, -5.61, 2.929], [-4.858, -2.805, 2.929], [-3.239, 0.0, 2.929], [-9.716, -5.61, 2.929], [0.0, 0.0, 2.929], [-8.107, -2.783, 4.884], [-6.483, -0.003, 4.884], [-4.877, 2.825, 4.923], [-6.478, -5.592, 4.88], [-4.829, -2.803, 4.921], [-3.236, -0.045, 4.938], [-9.731, -5.595, 4.921], [0.002, -0.003, 4.908], [-9.706, -1.837, 5.541], [-4.858, -4.692, 5.563], [-3.252, -1.899, 5.641], [-8.071, -4.642, 5.519], [-6.481, -1.872, 5.53], [-4.878, 0.926, 5.481], [-3.251, 3.751, 5.542], [-1.615, 0.939, 5.477], [-6.488, -1.882, 7.471], [-4.865, 0.945, 7.438], [-4.85, -4.715, 7.513], [-8.047, -4.597, 7.471], [-9.749, -1.796, 7.494], [-1.605, 0.957, 7.464], [-3.246, -1.924, 7.734], [-3.269, 3.747, 7.557], [-9.64, -5.552, 7.945], [-3.25, 0.048, 7.98], [-4.81, 2.711, 8.186], [-11.3, -2.754, 8.088], [-5.013, -2.908, 8.181], [-8.139, -2.734, 8.208], [-6.478, -0.041, 8.223], [-6.484, -5.56, 8.312], [-3.155, 3.786, 10.333], [-3.306, -1.845, 9.967], [-1.628, 2.822, 9.905], [-3.145, 0.041, 9.973], [-8.274, -2.707, 10.106], [-1.614, 1.027, 10.365], [-4.87, -2.804, 10.154], [-6.376, -0.145, 10.118], [-6.517, -5.358, 10.226], [-3.328, 5.621, 10.099], [-4.848, 2.949, 10.286], [-8.244, -4.533, 10.859], [-6.589, -2.035, 10.964], [-4.605, -4.699, 10.956], [-4.788, 0.348, 11.115], [-9.583, -1.548, 11.065], [-8.595, -4.424, 12.622], [-4.483, -4.481, 12.664], [-5.496, 3.058, 12.659], [-4.62, -0.027, 12.721], [-0.392, -0.407, 12.77], [-6.59, -2.192, 12.711], [-9.7, -1.216, 12.715], [-2.62, 2.0, 12.938], [-4.466, -2.33, 13.541], [-6.523, -4.48, 13.559], [-2.49, -0.253, 13.624], [-8.541, -6.573, 13.585], [-7.966, -0.792, 14.183], [-5.938, 1.342, 14.273], [-9.985, -2.88, 14.364], [-3.923, 3.467, 14.412], [-5.772, -0.934, 14.812], [-7.785, -3.062, 14.836], [-9.798, -5.134, 14.863], [-3.75, 1.187, 14.883], [-4.894, -3.978, 15.14], [-2.894, -1.871, 15.182], [-0.86, 0.188, 15.192], [-6.945, -6.129, 15.163], [-10.25, -2.552, 16.755], [-4.177, 3.748, 16.774], [-6.198, 1.655, 16.75], [-8.229, -0.438, 16.742], [-9.41, -5.568, 16.978], [-3.342, 0.742, 16.991], [-5.371, -1.359, 16.941], [-7.384, -3.458, 16.95], [-7.202, -5.751, 17.532], [-1.134, 0.564, 17.555], [-3.167, -1.549, 17.542], [-5.182, -3.651, 17.522], [-2.584, 4.215, 18.422], [-4.615, 2.109, 18.424], [-6.633, 0.004, 18.402], [-8.653, -2.097, 18.406], [-8.474, -4.375, 18.951], [-2.408, 1.936, 18.962], [-4.435, -0.173, 18.954], [-6.45, -2.272, 18.944], [-7.638, -7.398, 19.2], [-1.573, -1.078, 19.203], [-3.596, -3.186, 19.192], [-5.612, -5.299, 19.186], [-2.859, 4.554, 20.817], [-4.884, 2.448, 20.816], [-6.91, 0.351, 20.813], [-8.932, -1.755, 20.815], [-2.02, 1.535, 21.07], [-4.046, -0.569, 21.065], [-6.072, -2.669, 21.061], [-8.094, -4.774, 21.064], [-7.912, -7.051, 21.6], [-1.841, -0.744, 21.599], [-3.867, -2.847, 21.597], [-5.891, -4.945, 21.598], [-3.292, 2.911, 22.469], [-5.318, 0.806, 22.467], [-7.345, -1.291, 22.471], [-9.365, -3.396, 22.472], [-9.183, -5.685, 23.048], [-3.112, 0.621, 23.043], [-5.139, -1.478, 23.044], [-7.162, -3.575, 23.053], [-3.488, 5.326, 23.26], [-5.514, 3.224, 23.257], [-7.539, 1.122, 23.259], [-9.565, -0.978, 23.262]]}}, {"contact_face": "(001)", "contact_strains_percent": [5.4, -1.3], "area_angstrom2": 63.6, "formula": "Cr30O63P57Zn63", "electron_barrier_eV": 0.1, "hole_barrier_eV": 2.4, "interface_energy_J_per_m2": 1.56, "rough_electron_barrier_at_the_opposite_face_eV": 0.1, "k_mesh": [4, 4, 1], "largest_force_eV_per_angstrom": 0.111, "relaxation_settled": true, "thickest_mixed_layer_angstrom": 0.0, "contact_atoms": 87, "contact_atoms_over_3.6_angstrom_from_the_semiconductors": 70, "structure_from_the_learned_potential": {"lattice_angstrom": [[6.478, 5.61, 0.0], [-8.097, 2.805, 0.0], [-1.76, 1.082, 41.978]], "species": ["P", "P", "P", "P", "P", "Cr", "Cr", "Cr", "Cr", "Cr", "P", "P", "P", "P", "P", "P", "P", "Zn", "Zn", "Zn", "Zn", "Zn", "Zn", "Zn", "O", "O", "O", "O", "O", "O", "O", "Zn", "Zn", "Zn", "Zn", "Zn", "Zn", "Zn", "O", "O", "O", "O", "O", "O", "O", "Zn", "Zn", "Zn", "Zn", "Zn", "Zn", "Zn", "O", "O", "O", "O", "O", "O", "O", "Zn", "Zn", "Zn", "Zn", "Zn", "Zn", "Zn", "O", "O", "O", "O", "O", "O", "O", "Zn", "Zn", "Zn", "Zn", "Zn", "Zn", "Zn", "O", "O", "O", "O", "O", "O", "O", "Zn", "Zn", "Zn", "Zn", "Zn", "Zn", "Zn", "O", "O", "O", "O", "O", "O", "O", "Zn", "Zn", "Zn", "Zn", "Zn", "Zn", "Zn", "O", "O", "O", "O", "O", "O", "O", "Zn", "Zn", "Zn", "Zn", "Zn", "Zn", "Zn", "O", "O", "O", "O", "O", "O", "O", "Zn", "Zn", "Zn", "O", "Zn", "Zn", "Zn", "Zn", "O", "O", "O", "O", "O", "O", "Cr", "Cr", "Cr", "Cr", "Cr", "P", "P", "P", "P", "P", "P", "P", "P", "P", "P", "Cr", "Cr", "Cr", "Cr", "Cr", "P", "P", "P", "P", "P", "P", "P", "P", "P", "P", "Cr", "Cr", "Cr", "Cr", "Cr", "P", "P", "P", "P", "P", "P", "P", "P", "P", "P", "Cr", "Cr", "Cr", "Cr", "Cr", "P", "P", "P", "P", "P", "P", "P", "P", "P", "P", "Cr", "Cr", "Cr", "Cr", "Cr", "P", "P", "P", "P", "P"], "cartesian_positions_angstrom": [[-0.739, 0.72, -15.513], [-0.366, 6.858, -15.46], [-2.706, 3.017, -15.448], [-4.603, 5.24, -15.328], [1.584, 4.66, -15.324], [-2.244, 5.3, -14.94], [3.942, 4.758, -14.911], [1.954, 6.97, -14.883], [-0.353, 3.06, -14.855], [-6.546, 3.54, -14.812], [3.455, 6.222, -13.192], [-2.847, 6.687, -13.182], [-0.965, 4.609, -13.157], [-5.302, 2.466, -13.061], [0.8, 2.086, -12.991], [-1.395, 2.365, -12.886], [-1.014, 8.186, -12.85], [3.218, 5.664, -10.868], [-3.225, 5.729, -10.885], [-4.842, 2.828, -10.76], [1.605, 2.778, -10.767], [-0.041, 5.548, -10.826], [-1.625, 2.814, -10.543], [-8.044, 2.819, -10.5], [3.204, 3.777, -10.228], [-3.249, 3.839, -10.183], [1.564, 6.526, -10.173], [-1.593, 6.514, -10.077], [0.033, 3.733, -10.061], [-1.629, 0.902, -10.047], [-6.407, 3.772, -10.002], [3.231, 3.757, -8.203], [1.605, 6.538, -8.169], [-3.254, 3.78, -8.152], [-1.615, 6.526, -8.086], [0.024, 3.751, -8.07], [-1.639, 0.927, -8.05], [-6.446, 3.753, -8.026], [-1.634, 2.829, -7.543], [-1.613, 8.414, -7.51], [-3.266, 5.634, -7.534], [-4.822, 2.786, -7.522], [3.211, 5.601, -7.529], [0.008, 5.619, -7.494], [1.647, 2.827, -7.496], [-4.844, 2.798, -5.525], [-3.249, 5.617, -5.536], [-1.627, 2.815, -5.533], [0.002, 5.615, -5.506], [-0.001, 0.001, -5.508], [1.629, 2.814, -5.506], [3.229, 5.607, -5.534], [-6.469, 3.74, -4.921], [3.243, 3.749, -4.908], [-3.238, 3.751, -4.918], [-1.626, 6.544, -4.916], [-1.626, 0.942, -4.926], [-0.003, 3.739, -4.917], [1.622, 6.547, -4.909], [-6.478, 3.74, -2.929], [3.239, 3.74, -2.929], [-3.239, 3.74, -2.929], [-1.619, 6.545, -2.929], [-1.619, 0.935, -2.929], [0.0, 3.74, -2.929], [1.619, 6.545, -2.929], [-4.858, 2.805, -2.296], [-3.239, 5.61, -2.296], [-1.619, 2.805, -2.296], [0.0, 5.61, -2.296], [0.0, 0.0, -2.296], [1.619, 2.805, -2.296], [3.239, 5.61, -2.296], [-4.858, 2.805, -0.316], [-3.239, 5.61, -0.316], [-1.619, 2.805, -0.316], [0.0, 5.61, -0.316], [0.0, 0.0, -0.316], [1.619, 2.805, -0.316], [3.239, 5.61, -0.316], [-6.478, 3.74, 0.316], [3.239, 3.74, 0.316], [-3.239, 3.74, 0.316], [-1.619, 6.545, 0.316], [-1.619, 0.935, 0.316], [0.0, 3.74, 0.316], [1.619, 6.545, 0.316], [-6.478, 3.74, 2.296], [3.239, 3.74, 2.296], [-3.239, 3.74, 2.296], [-1.619, 6.545, 2.296], [-1.619, 0.935, 2.296], [0.0, 3.74, 2.296], [1.619, 6.545, 2.296], [-4.858, 2.805, 2.929], [-3.239, 5.61, 2.929], [-1.619, 2.805, 2.929], [0.0, 5.61, 2.929], [0.0, 0.0, 2.929], [1.619, 2.805, 2.929], [3.239, 5.61, 2.929], [-4.858, 2.806, 4.898], [-3.236, 5.603, 4.907], [-1.613, 2.789, 4.894], [-0.016, 5.612, 4.894], [-0.012, -0.02, 4.892], [1.619, 2.823, 4.906], [3.245, 5.594, 4.908], [-6.494, 3.74, 5.494], [3.249, 3.729, 5.558], [-3.228, 3.727, 5.532], [-1.621, 6.541, 5.582], [-1.613, 0.928, 5.555], [-0.013, 3.749, 5.547], [1.614, 6.538, 5.508], [-6.542, 3.749, 7.443], [1.61, 6.529, 7.464], [-3.205, 3.706, 7.497], [-0.043, 3.774, 7.512], [-1.6, 0.918, 7.524], [-1.62, 6.526, 7.559], [3.276, 3.706, 7.55], [-4.9, 2.821, 8.023], [1.578, 2.806, 8.066], [3.232, 5.616, 8.089], [-3.206, 5.547, 8.18], [-1.602, 2.775, 8.213], [0.022, 5.626, 8.227], [-1.608, 8.398, 8.227], [-4.976, 2.891, 9.931], [1.568, 2.904, 10.006], [3.166, 5.586, 10.051], [3.237, 3.71, 10.464], [-3.285, 5.449, 10.184], [0.094, 5.715, 10.2], [-1.63, 2.709, 10.194], [-1.595, 8.38, 10.202], [-3.312, 3.507, 10.753], [1.723, 6.736, 10.752], [-0.028, 3.803, 10.775], [-6.486, 3.879, 10.775], [-1.653, 6.466, 10.79], [-1.653, 0.78, 10.8], [-4.085, 2.364, 12.504], [-6.077, 4.551, 12.594], [4.413, 5.843, 12.653], [0.108, 4.049, 12.69], [-1.759, 6.357, 12.717], [2.428, 4.096, 13.095], [-3.752, 4.675, 13.094], [0.549, 6.371, 13.174], [-1.777, 2.49, 13.182], [0.218, 0.22, 13.216], [2.916, 6.506, 14.247], [-5.458, 3.106, 14.241], [4.847, 4.255, 14.29], [0.681, 2.549, 14.297], [-1.291, 4.811, 14.33], [3.038, 2.668, 14.983], [1.104, 4.91, 14.998], [-1.187, 0.986, 14.99], [-3.139, 3.227, 14.985], [-0.835, 7.151, 14.997], [0.37, 0.356, 16.603], [2.641, 4.282, 16.603], [-1.587, 2.601, 16.602], [0.7, 6.525, 16.612], [-3.524, 4.841, 16.599], [2.045, 1.806, 16.968], [4.313, 5.732, 16.972], [0.103, 4.046, 16.969], [-4.112, 2.366, 16.976], [-1.839, 6.291, 16.968], [5.844, 5.095, 18.601], [1.635, 3.412, 18.598], [-2.579, 1.732, 18.602], [-0.308, 5.654, 18.601], [-4.521, 3.976, 18.6], [3.986, 3.487, 19.276], [-0.226, 1.802, 19.272], [2.043, 5.728, 19.277], [-2.17, 4.049, 19.274], [-6.379, 2.362, 19.275], [4.451, 5.851, 20.403], [0.24, 4.167, 20.401], [-3.972, 2.486, 20.404], [-1.702, 6.411, 20.404], [2.182, 1.926, 20.403], [2.586, 4.242, 21.08], [-1.624, 2.558, 21.074], [0.646, 6.481, 21.08], [-3.567, 4.804, 21.078], [0.322, 0.312, 21.077], [-0.088, 1.927, 22.699], [2.185, 5.854, 22.706], [-2.029, 4.168, 22.701], [-6.239, 2.484, 22.704], [4.125, 3.611, 22.705], [1.581, 3.376, 23.07], [-2.614, 1.701, 23.067], [-0.346, 5.606, 23.074], [-4.573, 3.944, 23.068], [5.812, 5.056, 23.069], [-1.074, 1.064, 24.682], [1.178, 4.975, 24.706], [-3.037, 3.312, 24.681], [-0.752, 7.212, 24.688], [3.101, 2.744, 24.686], [3.561, 5.079, 25.346], [-0.666, 3.378, 25.403], [1.607, 7.316, 25.346], [-2.594, 5.623, 25.343], [1.265, 1.145, 25.391]]}, "structure_relaxed_in_r2scan": {"lattice_angstrom": [[6.478, 5.61, 0.0], [-8.097, 2.805, 0.0], [-1.763, 1.106, 41.944]], "species": ["P", "P", "P", "P", "P", "Cr", "Cr", "Cr", "Cr", "Cr", "P", "P", "P", "P", "P", "P", "P", "Zn", "Zn", "Zn", "Zn", "Zn", "Zn", "Zn", "O", "O", "O", "O", "O", "O", "O", "Zn", "Zn", "Zn", "Zn", "Zn", "Zn", "Zn", "O", "O", "O", "O", "O", "O", "O", "Zn", "Zn", "Zn", "Zn", "Zn", "Zn", "Zn", "O", "O", "O", "O", "O", "O", "O", "Zn", "Zn", "Zn", "Zn", "Zn", "Zn", "Zn", "O", "O", "O", "O", "O", "O", "O", "Zn", "Zn", "Zn", "Zn", "Zn", "Zn", "Zn", "O", "O", "O", "O", "O", "O", "O", "Zn", "Zn", "Zn", "Zn", "Zn", "Zn", "Zn", "O", "O", "O", "O", "O", "O", "O", "Zn", "Zn", "Zn", "Zn", "Zn", "Zn", "Zn", "O", "O", "O", "O", "O", "O", "O", "Zn", "Zn", "Zn", "Zn", "Zn", "Zn", "Zn", "O", "O", "O", "O", "O", "O", "O", "Zn", "Zn", "Zn", "O", "Zn", "Zn", "Zn", "Zn", "O", "O", "O", "O", "O", "O", "Cr", "Cr", "Cr", "Cr", "Cr", "P", "P", "P", "P", "P", "P", "P", "P", "P", "P", "Cr", "Cr", "Cr", "Cr", "Cr", "P", "P", "P", "P", "P", "P", "P", "P", "P", "P", "Cr", "Cr", "Cr", "Cr", "Cr", "P", "P", "P", "P", "P", "P", "P", "P", "P", "P", "Cr", "Cr", "Cr", "Cr", "Cr", "P", "P", "P", "P", "P", "P", "P", "P", "P", "P", "Cr", "Cr", "Cr", "Cr", "Cr", "P", "P", "P", "P", "P"], "cartesian_positions_angstrom": [[-0.735, 0.688, -15.462], [-0.372, 6.832, -15.43], [-2.705, 2.99, -15.407], [-4.602, 5.217, -15.264], [1.61, 4.628, -15.313], [-2.22, 5.276, -14.962], [3.977, 4.757, -14.91], [1.978, 6.957, -14.886], [-0.356, 3.042, -14.855], [-6.586, 3.509, -14.77], [3.522, 6.239, -13.18], [-2.848, 6.623, -13.163], [-1.02, 4.609, -13.189], [-5.39, 2.253, -13.024], [0.881, 2.173, -13.068], [-1.368, 2.286, -12.92], [-1.112, 8.094, -12.879], [3.22, 5.672, -10.882], [-3.229, 5.737, -10.913], [-4.856, 2.824, -10.806], [1.608, 2.79, -10.823], [-0.057, 5.564, -10.844], [-1.61, 2.824, -10.62], [-8.035, 2.85, -10.582], [3.199, 3.785, -10.225], [-3.252, 3.833, -10.206], [1.564, 6.51, -10.159], [-1.6, 6.537, -10.075], [0.032, 3.743, -10.073], [-1.622, 0.921, -10.048], [-6.4, 3.79, -10.009], [3.226, 3.76, -8.228], [1.603, 6.537, -8.185], [-3.255, 3.781, -8.196], [-1.617, 6.539, -8.111], [0.022, 3.757, -8.103], [-1.634, 0.935, -8.078], [-6.448, 3.76, -8.057], [-1.637, 2.837, -7.535], [-1.612, 8.423, -7.493], [-3.269, 5.633, -7.533], [-4.82, 2.791, -7.517], [3.216, 5.604, -7.52], [0.002, 5.622, -7.483], [1.643, 2.834, -7.487], [-4.842, 2.802, -5.54], [-3.25, 5.618, -5.553], [-1.628, 2.82, -5.548], [0.001, 5.618, -5.516], [-0.0, 0.005, -5.514], [1.629, 2.818, -5.517], [3.231, 5.609, -5.545], [-6.467, 3.742, -4.909], [3.245, 3.751, -4.897], [-3.238, 3.754, -4.907], [-1.629, 6.546, -4.905], [-1.627, 0.948, -4.914], [-0.004, 3.74, -4.905], [1.622, 6.549, -4.899], [-6.478, 3.74, -2.929], [3.239, 3.74, -2.929], [-3.239, 3.74, -2.929], [-1.619, 6.545, -2.929], [-1.619, 0.935, -2.929], [0.0, 3.74, -2.929], [1.619, 6.545, -2.929], [-4.858, 2.805, -2.296], [-3.239, 5.61, -2.296], [-1.619, 2.805, -2.296], [0.0, 5.61, -2.296], [0.0, 0.0, -2.296], [1.619, 2.805, -2.296], [3.239, 5.61, -2.296], [-4.858, 2.805, -0.316], [-3.239, 5.61, -0.316], [-1.619, 2.805, -0.316], [0.0, 5.61, -0.316], [0.0, 0.0, -0.316], [1.619, 2.805, -0.316], [3.239, 5.61, -0.316], [-6.478, 3.74, 0.316], [3.239, 3.74, 0.316], [-3.239, 3.74, 0.316], [-1.619, 6.545, 0.316], [-1.619, 0.935, 0.316], [0.0, 3.74, 0.316], [1.619, 6.545, 0.316], [-6.478, 3.74, 2.296], [3.239, 3.74, 2.296], [-3.239, 3.74, 2.296], [-1.619, 6.545, 2.296], [-1.619, 0.935, 2.296], [0.0, 3.74, 2.296], [1.619, 6.545, 2.296], [-4.858, 2.805, 2.929], [-3.239, 5.61, 2.929], [-1.619, 2.805, 2.929], [0.0, 5.61, 2.929], [0.0, 0.0, 2.929], [1.619, 2.805, 2.929], [3.239, 5.61, 2.929], [-4.854, 2.812, 4.902], [-3.235, 5.61, 4.919], [-1.605, 2.794, 4.898], [-0.014, 5.616, 4.896], [-0.007, -0.019, 4.895], [1.628, 2.835, 4.915], [3.249, 5.59, 4.918], [-6.492, 3.748, 5.476], [3.254, 3.732, 5.576], [-3.222, 3.73, 5.517], [-1.616, 6.545, 5.576], [-1.607, 0.931, 5.537], [-0.009, 3.756, 5.542], [1.616, 6.54, 5.492], [-6.541, 3.767, 7.43], [1.615, 6.538, 7.454], [-3.196, 3.71, 7.49], [-0.034, 3.79, 7.517], [-1.591, 0.926, 7.513], [-1.607, 6.53, 7.566], [3.287, 3.713, 7.599], [-4.9, 2.832, 7.988], [1.574, 2.81, 8.064], [3.238, 5.642, 8.066], [-3.184, 5.542, 8.164], [-1.593, 2.78, 8.189], [0.04, 5.638, 8.23], [-1.6, 8.408, 8.203], [-4.968, 2.918, 9.9], [1.578, 2.938, 10.018], [3.166, 5.611, 10.044], [3.262, 3.736, 10.348], [-3.27, 5.455, 10.197], [0.113, 5.745, 10.217], [-1.633, 2.733, 10.176], [-1.591, 8.403, 10.181], [-3.312, 3.52, 10.713], [1.739, 6.77, 10.752], [-0.044, 3.819, 10.761], [-6.479, 3.892, 10.769], [-1.642, 6.499, 10.749], [-1.65, 0.801, 10.776], [-4.086, 2.338, 12.474], [-6.137, 4.479, 12.596], [4.535, 5.94, 12.644], [0.05, 4.006, 12.678], [-1.722, 6.418, 12.678], [2.326, 3.989, 13.13], [-3.823, 4.618, 13.125], [0.518, 6.389, 13.227], [-1.762, 2.503, 13.229], [0.248, 0.21, 13.264], [2.932, 6.489, 14.229], [-5.442, 3.097, 14.266], [4.869, 4.252, 14.274], [0.684, 2.554, 14.336], [-1.305, 4.84, 14.31], [3.035, 2.664, 15.007], [1.092, 4.906, 15.01], [-1.18, 0.977, 15.036], [-3.148, 3.209, 15.004], [-0.848, 7.14, 15.052], [0.368, 0.346, 16.634], [2.647, 4.282, 16.601], [-1.595, 2.598, 16.62], [0.7, 6.508, 16.628], [-3.526, 4.837, 16.611], [2.05, 1.804, 16.96], [4.327, 5.745, 16.982], [0.106, 4.056, 16.966], [-4.106, 2.362, 16.969], [-1.832, 6.297, 16.982], [5.843, 5.093, 18.619], [1.642, 3.416, 18.595], [-2.577, 1.735, 18.611], [-0.304, 5.653, 18.613], [-4.518, 3.974, 18.603], [3.983, 3.48, 19.28], [-0.225, 1.802, 19.284], [2.041, 5.725, 19.284], [-2.172, 4.045, 19.282], [-6.38, 2.356, 19.284], [4.44, 5.842, 20.413], [0.235, 4.154, 20.41], [-3.982, 2.475, 20.412], [-1.712, 6.397, 20.414], [2.172, 1.917, 20.409], [2.577, 4.228, 21.1], [-1.628, 2.546, 21.093], [0.637, 6.468, 21.105], [-3.575, 4.788, 21.099], [0.316, 0.302, 21.098], [-0.104, 1.908, 22.723], [2.161, 5.828, 22.73], [-2.05, 4.141, 22.723], [-6.263, 2.462, 22.729], [4.105, 3.583, 22.726], [1.578, 3.368, 23.077], [-2.622, 1.686, 23.057], [-0.355, 5.594, 23.078], [-4.583, 3.935, 23.072], [5.808, 5.047, 23.07], [-1.09, 1.054, 24.664], [1.164, 4.964, 24.702], [-3.051, 3.288, 24.666], [-0.759, 7.19, 24.687], [3.1, 2.733, 24.683], [3.545, 5.095, 25.303], [-0.66, 3.359, 25.397], [1.602, 7.299, 25.288], [-2.593, 5.612, 25.298], [1.256, 1.159, 25.393]]}}], "notes_on_the_results": {"notes": ["at electron barriers under 0.37 eV the Fermi level is inside r²SCAN's own conduction band, whose electrons may hold the barrier up", "the search could add or remove atoms at the chemical potentials given, as if from a reservoir, and the interface energy includes what that gained; had the two crystals been their only source, with pure elements left over, the same cells would give 1.58 J/m², or less if those elements reacted in turn"]}, "run_times": ["structure search with the learned potential PET-MAD, 7 runs (139 to 250 atoms): 674 to 1,311 s each on 16 vCPUs (AMD EPYC).", "r²SCAN relaxation in our DFT code, 4 runs (163 to 250 atoms): 510 to 642 s each on 16 vCPUs (AMD EPYC, Intel Xeon).", "r²SCAN single point in our DFT code (250 atoms): 750 s on 60 vCPUs (Intel Xeon).", "r²SCAN single point in our DFT code, 3 runs (163 to 240 atoms): 207 to 351 s each on 16 vCPUs (AMD EPYC, Intel Xeon)."]}